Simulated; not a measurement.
{"formula": "RuAl", "space_group": "Pm-3m", "property": "dilute substitutional solute", "of": {"solute": "S"}, "method": {"name": "r²SCAN supercell, relaxed in a fixed cell and corrected for its strain", "program": "dft", "known_error": "In pure non-magnetic metals, plain r²SCAN missed 22 measured heats of solution by 0.13 eV on average and up to 0.5, 32 changes of volume by 0.6 Å³ and up to 3.8, with transition metals' the worst, and 18 bindings with a vacancy by 0.07 eV and up to 0.2, and all three heats at saturation were 0.3 to 0.7 eV too high; no compound was checked."}, "notes": ["Those differ slightly, which adds to the error of any difference between the runs, and can by itself fail a check.", "One atom of S took the place of one of Al or Ru in a supercell of 64 atoms that repeats every 10.3 Å, and the atoms were relaxed in the fixed cell. Each of two unlike sites was calculated."], "values": {"replaces": "Al", "heat_of_solution_from_its_element_eV": -0.14, "chemical_potential_of_the_replaced_atom_for_that_heat_from_its_element_eV": -1.42, "heat_of_solution_at_saturation_eV": 0.98, "change_of_volume_Å3_per_solute_atom": -2.1, "strongest_binding_with_a_neighbouring_vacancy_that_is_not_rare_at_that_chemical_potential_eV": 0.34, "that_vacancy_is_of": "Ru"}, "structure": {"cell": {"a": 2.982}, "sites": [["Ru", "1a", 0, 0, 0], ["Al", "1b", 0.5, 0.5, 0.5]], "relaxed_in": "r²SCAN", "starting_structure": "a measured one from the Crystallography Open Database"}, "ground_state": {"method": "r²SCAN", "program": "dft", "energy_above_hull_meV_per_atom": 0, "magnetic_order": "none"}, "notes_on_the_results": {"notes": ["Its heat of solution on Al is −0.14 eV, counted from orthorhombic S₈ (space group Fddd), so dissolving it gives off heat. That is for the growth of the host that favours the solute most, with a chemical potential, counted from the element at 0 K, of −1.42 eV for Al, in equilibrium with elemental Ru. The heat would be 1.20 eV on Ru, in the growth that favours each. So those differences needn't be site preferences. The S prefers the site of Al to that of Ru by 1.78 eV where the host is grown poorest in Al, and the site of Al to that of Ru by 0.89 eV where it is poorest in Ru. At saturation the heat on Al is 0.98 eV, with chemical potentials, counted from the elements at 0 K, of −1.12 eV for S and −1.42 eV for Al, in equilibrium with elemental Ru and solid Al₂S₃ from the Materials Project. The higher the heat at saturation, the less dissolves.", "With the S on Al, relaxing moves the nearest atoms: 8 Ru by 0.12 Å inwards; 6 Al by 0.12 Å outwards. The S stays on the site, and as nearest neighbours has 8 Ru at 2.47 Å and 6 Al at 3.10 Å. By the cell's stress and the host's bulk modulus, each atom of S would shrink the crystal by 2.1 Å³, or 16% of a mean atom's volume. This state has no moments, and no run started with one on the solute.", "On Ru the S would change the volume by +5.0 Å³, ends 0.64 Å off the site, and has 4 Al at 2.30 to 2.60 Å and 3 Ru at 2.54 Å.", "Its binding energy with a vacancy of Ru at 2.58 Å is 0.34 eV, so they attract. There the S, which is on Al, moves 0.17 Å away from the empty site. With other neighbours it is 0.47 eV for Al at 2.98 Å. Each is counted from the solute and the vacancy in cells of their own, with every cell corrected for its strain. A lone vacancy takes 1.76 eV on Ru and 3.09 eV on Al, in the growth for which the heat of solution is given. The vacancies' order may differ at other chemical potentials. No other form of a vacancy was sought, such as one in which another element's atom has moved in or two neighbours have bonded, and that can be much cheaper. A kind that takes over 0.3 eV more than the cheapest is rare, and its binding doesn't count. Some of the cells behind the other figures, with a vacancy of Al, have moments that the real crystal may lack, with a net one of up to 5.2 μB.", "No site between the atoms was calculated. Each cell without a vacancy was relaxed again after the S had been pushed 0.3 Å off its place, so that no symmetry could hold it. That lowered the cell's energy by 0.25 eV for the lone S on Ru, and the results above are for that form. The cells with a vacancy kept their starting symmetry. A lower form may still have been missed. Zero-point motion and the entropy of vibrations are left out."]}, "run_times": {"this_property": ["Choice of a supercell: 3 s on 16 vCPUs (AMD EPYC).", "r²SCAN single point, 3 runs (2 atoms, 6,912 k-points): 5 to 6 s each on 4 vCPUs (AMD EPYC), summing to 16 s.", "r²SCAN single point, 14 runs: from 15 s (64 atoms, 3×3×3 k-mesh, spin-polarised) to 37 min (64 atoms, 6×6×6 k-mesh) on 16 vCPUs, summing to 53 min.", "r²SCAN relaxation in a fixed cell, 16 runs (3×3×3 k-mesh): from 13 s (64 atoms, 4 steps) to 3.4 min (64 atoms, 5 steps) on 16 vCPUs, summing to 12 min.", "r²SCAN relaxation in a fixed cell (63 atoms, 3×3×3 k-mesh, spin-polarised, 6 steps): 8.3 min on 16 vCPUs (AMD EPYC).", "Together these used 20 vCPU-hours.", "Its runs, timed or not, include those on the perfect crystal, but not any shared ones behind its elements' energies and its competing phases."]}}